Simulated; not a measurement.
{"material": "amorphous Mg₀.₆Hf₀.₄O₁.₄ on 4H-SiC", "family": "amorphous insulators on GaN and silicon carbide", "design": {"channel": "4H-SiC", "host": "Mg", "guest": "Hf", "share": 0.4, "nitrogen": 0}, "what": "one cell of amorphous Mg₀.₆Hf₀.₄O₁.₄", "formula": "Hf19Mg28O66", "method": "Quenched from the melt with the learned potential PET-MAD, which also gave the vibrations, and relaxed with its cell in r²SCAN (our DFT code). The gap with vibrations is from one snapshot, so its difference from the gap at rest is noisy. A gap is at Γ. It passes over one filled level for every 20 anions, and up to as many empty ones that are spread over fewer than ten atoms. The optical permittivity is from r²SCAN in VASP.", "check_against_measurements": {"summary": "Barriers for holes were compared with 18 photoemission values from three groups, mostly of simple oxides on GaN. A change of insulator within one group's values was 0.63 eV off, against 1.03 eV for predicting no change, but among the metal oxides alone it was hardly better than predicting no change. Barriers for electrons failed the same check (1.6 eV off, no better than no change), and oxynitrides, the interface's own dipole and the other properties are unchecked.", "properties": {"barrier for holes": {"bar": "missed, with an error in a change of 0.63 eV, where 0.5 was allowed and predicting no change gives 1.03", "least_change_taken_as_resolved": "0.65 eV"}}, "failed": {"barrier for electrons": "an error in a change of 1.63 eV, against a bar of 0.50 and 1.60 for predicting no change"}}, "caveats": ["The hybrid's gaps of these glasses can miss those of real films by about 2 eV either way. Silica's is 9.9 eV against a measured 8.9 (Afanas'ev and Stesmans, 2000), and MgO's barriers on GaN are 2.3 eV for holes and 0.1 for electrons, against a measured 1.2 and 2.8 (Supardan and colleagues, 2019)."], "caution": "Some of these results are doubtful; see the notes after them.", "quench_ps": 13.8, "partly_crystallised": false, "density_g_cm3": 6.107, "optical_permittivity_zz": 3.437, "gap_ev": {"r2scan": 4.086, "hse06": 5.091, "dielectric_dependent_pbe0": 6.21, "dielectric_dependent_pbe0_with_vibrations": 6.016}, "cations": {"Hf": {"anions_around": 6.158, "median_bond_angstrom": 2.117}, "Mg": {"anions_around": 4.75, "median_bond_angstrom": 2.033}}, "largest_force_left_ev_angstrom": 0.033, "structure_from_learned_potential": {"lattice_angstrom": [[11.175, 0.0, 0.0], [0.0, 11.175, 0.0], [0.0, 0.0, 11.175]], "sites_fractional": [["O", 0.6791, 0.0219, 0.2688], ["O", 0.8241, 0.1598, 0.9523], ["O", 0.2349, 0.2482, 0.9441], ["Hf", 0.5349, 0.1961, 0.6819], ["O", 0.6139, 0.3051, 0.1892], ["Mg", 0.2942, 0.937, 0.2726], ["Mg", 0.7663, 0.7937, 0.8469], ["O", 0.2207, 0.3905, 0.7478], ["Mg", 0.7423, 0.3787, 0.274], ["Mg", 0.3411, 0.9805, 0.6587], ["Mg", 0.6055, 0.9944, 0.9262], ["O", 0.3633, 0.2636, 0.1233], ["O", 0.0238, 0.4624, 0.6372], ["O", 0.8596, 0.3542, 0.4386], ["O", 0.3557, 0.6094, 0.7365], ["Mg", 0.103, 0.0675, 0.4437], ["Hf", 0.1653, 0.4263, 0.9166], ["Mg", 0.8381, 0.5586, 0.0521], ["O", 0.2408, 0.9421, 0.8129], ["Mg", 0.6577, 0.4462, 0.8548], ["O", 0.6372, 0.4641, 0.3952], ["Hf", 0.0612, 0.278, 0.6792], ["Hf", 0.0869, 0.8072, 0.4944], ["Hf", 0.1813, 0.57, 0.66], ["O", 0.5186, 0.3337, 0.8111], ["O", 0.4268, 0.1259, 0.342], ["O", 0.0847, 0.1092, 0.7544], ["O", 0.0055, 0.3328, 0.8521], ["Hf", 0.0625, 0.93, 0.7391], ["O", 0.7002, 0.953, 0.5155], ["O", 0.862, 0.2442, 0.1957], ["O", 0.053, 0.8767, 0.9288], ["Hf", 0.7318, 0.8591, 0.1691], ["O", 0.8221, 0.7112, 0.1453], ["O", 0.3906, 0.1312, 0.7742], ["O", 0.8214, 0.6, 0.4946], ["Mg", 0.026, 0.6951, 0.9486], ["O", 0.7758, 0.4585, 0.7273], ["Hf", 0.2026, 0.1831, 0.1184], ["O", 0.1019, 0.718, 0.1078], ["O", 0.8655, 0.6549, 0.893], ["Hf", 0.5588, 0.0081, 0.4097], ["O", 0.94, 0.1251, 0.3987], ["O", 0.3651, 0.384, 0.3406], ["O", 0.2282, 0.5322, 0.2172], ["Mg", 0.2998, 0.7734, 0.7835], ["Mg", 0.8153, 0.1219, 0.7759], ["Hf", 0.7911, 0.7931, 0.5086], ["Hf", 0.7333, 0.4429, 0.5587], ["O", 0.436, 0.8292, 0.6752], ["O", 0.9013, 0.211, 0.6558], ["O", 0.7547, 0.9193, 0.997], ["Mg", 0.2246, 0.8974, 0.9885], ["O", 0.1675, 0.9616, 0.5738], ["Hf", 0.3153, 0.2422, 0.4295], ["Mg", 0.4235, 0.2365, 0.9376], ["O", 0.9342, 0.7706, 0.3769], ["O", 0.4186, 0.6233, 0.3959], ["Mg", 0.9779, 0.5143, 0.4757], ["Mg", 0.3925, 0.4287, 0.7094], ["O", 0.5879, 0.8315, 0.8508], ["O", 0.1648, 0.2206, 0.5356], ["Mg", 0.6859, 0.2441, 0.0445], ["O", 0.1475, 0.7579, 0.6795], ["Mg", 0.5017, 0.1786, 0.1833], ["Hf", 0.0005, 0.285, 0.3177], ["O", 0.4853, 0.0502, 0.5723], ["O", 0.4612, 0.6042, 0.1407], ["O", 0.7735, 0.3954, 0.9901], ["O", 0.6705, 0.2646, 0.5715], ["O", 0.0769, 0.3221, 0.1495], ["Mg", 0.8136, 0.6374, 0.3079], ["O", 0.1701, 0.1785, 0.3096], ["Hf", 0.4733, 0.4727, 0.4624], ["O", 0.8758, 0.4938, 0.2291], ["Mg", 0.597, 0.9241, 0.6745], ["O", 0.0396, 0.1315, 0.0304], ["O", 0.2995, 0.4863, 0.5483], ["Mg", 0.3842, 0.4348, 0.163], ["O", 0.3256, 0.7798, 0.2137], ["O", 0.3011, 0.4936, 0.0016], ["O", 0.4479, 0.8863, 0.3662], ["Mg", 0.2343, 0.5304, 0.3877], ["Mg", 0.8203, 0.1927, 0.5116], ["O", 0.4288, 0.2997, 0.5614], ["O", 0.1332, 0.9073, 0.347], ["Hf", 0.9227, 0.9995, 0.9861], ["O", 0.0826, 0.4309, 0.3672], ["Mg", 0.8421, 0.0828, 0.2607], ["O", 0.6809, 0.763, 0.3422], ["O", 0.0073, 0.4865, 0.018], ["O", 0.5672, 0.8194, 0.1232], ["O", 0.1221, 0.6325, 0.4856], ["O", 0.9442, 0.8572, 0.5943], ["Mg", 0.9278, 0.5111, 0.7961], ["Hf", 0.4899, 0.7301, 0.2719], ["Mg", 0.233, 0.1174, 0.8346], ["Hf", 0.5332, 0.6783, 0.7228], ["O", 0.9079, 0.9511, 0.1674], ["Hf", 0.936, 0.2997, 0.0206], ["O", 0.3325, 0.7607, 0.9575], ["O", 0.5492, 0.1341, 0.014], ["Mg", 0.0182, 0.8239, 0.2267], ["O", 0.5598, 0.52, 0.619], ["O", 0.2549, 0.0129, 0.1152], ["O", 0.1089, 0.5825, 0.8339], ["Mg", 0.5128, 0.7195, 0.9873], ["Hf", 0.275, 0.6547, 0.0983], ["O", 0.8871, 0.9611, 0.8041], ["O", 0.6466, 0.0744, 0.7631], ["Mg", 0.057, 0.503, 0.1907], ["O", 0.5768, 0.5988, 0.8745], ["O", 0.6938, 0.7572, 0.6583]]}, "structure_after_r2scan": {"lattice_angstrom": [[10.968, 0.136, 0.107], [0.136, 11.191, -0.133], [0.107, -0.133, 11.365]], "sites_fractional": [["O", 0.6716, 0.0228, 0.2628], ["O", 0.8219, 0.1633, 0.9505], ["O", 0.2332, 0.2499, 0.95], ["Hf", 0.5293, 0.1946, 0.6799], ["O", 0.594, 0.3229, 0.1719], ["Mg", 0.2914, 0.9343, 0.2639], ["Mg", 0.7711, 0.7971, 0.8426], ["O", 0.2255, 0.3883, 0.7506], ["Mg", 0.7303, 0.3802, 0.2625], ["Mg", 0.3352, 0.9784, 0.6618], ["Mg", 0.6172, 0.0036, 0.917], ["O", 0.3648, 0.2518, 0.1269], ["O", 0.0236, 0.459, 0.6439], ["O", 0.8648, 0.351, 0.4457], ["O", 0.3538, 0.6055, 0.7304], ["Mg", 0.1076, 0.0641, 0.4427], ["Hf", 0.1685, 0.4283, 0.919], ["Mg", 0.84, 0.5619, 0.053], ["O", 0.238, 0.9364, 0.8165], ["Mg", 0.6558, 0.4501, 0.8525], ["O", 0.6327, 0.4516, 0.3953], ["Hf", 0.0677, 0.2747, 0.6847], ["Hf", 0.0885, 0.8045, 0.4924], ["Hf", 0.1777, 0.5695, 0.6626], ["O", 0.5185, 0.3338, 0.8106], ["O", 0.4361, 0.143, 0.3492], ["O", 0.0865, 0.1088, 0.7576], ["O", 0.0072, 0.3364, 0.8577], ["Hf", 0.0594, 0.9286, 0.7373], ["O", 0.6991, 0.9509, 0.5104], ["O", 0.8496, 0.2428, 0.1988], ["O", 0.0433, 0.8772, 0.9179], ["Hf", 0.7418, 0.8547, 0.169], ["O", 0.8588, 0.7165, 0.1512], ["O", 0.3872, 0.1303, 0.7799], ["O", 0.8192, 0.596, 0.4896], ["Mg", 0.0251, 0.6985, 0.9516], ["O", 0.772, 0.462, 0.7224], ["Hf", 0.2029, 0.1812, 0.1214], ["O", 0.1247, 0.7546, 0.0836], ["O", 0.8623, 0.6541, 0.8968], ["Hf", 0.5541, 0.0125, 0.4113], ["O", 0.9389, 0.12, 0.3964], ["O", 0.3583, 0.3993, 0.3342], ["O", 0.1761, 0.5989, 0.2392], ["Mg", 0.2968, 0.7691, 0.7864], ["Mg", 0.8174, 0.127, 0.7753], ["Hf", 0.7928, 0.792, 0.5068], ["Hf", 0.7296, 0.4393, 0.5561], ["O", 0.4345, 0.8257, 0.6768], ["O", 0.9049, 0.2132, 0.6577], ["O", 0.755, 0.9185, 0.0011], ["Mg", 0.2154, 0.8814, 0.9955], ["O", 0.1655, 0.9579, 0.5741], ["Hf", 0.3099, 0.2587, 0.4287], ["Mg", 0.4221, 0.2325, 0.9351], ["O", 0.9383, 0.7708, 0.3791], ["O", 0.4213, 0.6427, 0.4109], ["Mg", 0.9789, 0.5047, 0.4846], ["Mg", 0.3956, 0.4273, 0.7038], ["O", 0.5919, 0.8433, 0.846], ["O", 0.1632, 0.2179, 0.5352], ["Mg", 0.681, 0.2529, 0.0348], ["O", 0.1455, 0.7567, 0.6812], ["Mg", 0.5096, 0.1686, 0.1828], ["Hf", 0.9947, 0.2797, 0.3201], ["O", 0.4811, 0.0457, 0.5761], ["O", 0.4566, 0.5847, 0.1705], ["O", 0.7725, 0.4002, 0.9876], ["O", 0.6704, 0.2619, 0.5734], ["O", 0.069, 0.3177, 0.1546], ["Mg", 0.8257, 0.6378, 0.3093], ["O", 0.1714, 0.1757, 0.3096], ["Hf", 0.4661, 0.485, 0.4588], ["O", 0.8653, 0.4893, 0.2256], ["Mg", 0.5959, 0.9241, 0.6735], ["O", 0.04, 0.1321, 0.026], ["O", 0.2912, 0.4788, 0.5416], ["Mg", 0.4294, 0.412, 0.1643], ["O", 0.3484, 0.7881, 0.1964], ["O", 0.2957, 0.4815, 0.0271], ["O", 0.4472, 0.8929, 0.3606], ["Mg", 0.2238, 0.5345, 0.3849], ["Mg", 0.8243, 0.1893, 0.5165], ["O", 0.427, 0.2982, 0.5598], ["O", 0.137, 0.902, 0.3474], ["Hf", 0.9214, 0.0007, 0.9857], ["O", 0.0853, 0.4215, 0.3676], ["Mg", 0.8385, 0.0815, 0.2606], ["O", 0.6871, 0.7618, 0.3368], ["O", 0.0126, 0.4893, 0.0256], ["O", 0.5888, 0.7859, 0.1195], ["O", 0.1126, 0.6276, 0.4961], ["O", 0.9421, 0.8555, 0.5941], ["Mg", 0.924, 0.51, 0.7964], ["Hf", 0.4975, 0.7277, 0.2734], ["Mg", 0.228, 0.1083, 0.8509], ["Hf", 0.5342, 0.6769, 0.7167], ["O", 0.9129, 0.9536, 0.1644], ["Hf", 0.9366, 0.2991, 0.0208], ["O", 0.3381, 0.7491, 0.9553], ["O", 0.5537, 0.1353, 0.0116], ["Mg", 0.0244, 0.814, 0.2223], ["O", 0.5548, 0.5178, 0.6147], ["O", 0.2544, 0.0108, 0.1094], ["O", 0.1096, 0.5827, 0.8374], ["Mg", 0.5174, 0.741, 0.9711], ["Hf", 0.2822, 0.6502, 0.1061], ["O", 0.8795, 0.9632, 0.8021], ["O", 0.6484, 0.0784, 0.7575], ["Mg", 0.0493, 0.494, 0.1965], ["O", 0.575, 0.6061, 0.8679], ["O", 0.6937, 0.7555, 0.6534]]}, "notes_on_the_results": {"known_limit": "Against 12 measured cases on GaN and SiC, ten of this method's conduction edges were within about 0.8 eV, as often high as low. MgO's was about 3 eV too low, and that of an oxide of Al and Ti 1.5 eV too high. So a change in the barrier for electrons between insulators was no better than predicting none. "}, "run_times": ["r²SCAN and HSE06 on the channel's crystal in our DFT code (8 atoms): 8 s on 16 vCPUs (Intel Xeon).", "melt, quench and vibrations of the glass with PET-MAD, 6 runs (113 atoms): 3,678 to 3,972 s each on 4 vCPUs (AMD EPYC).", "r²SCAN relaxation of the glass in our DFT code, 6 runs (113 atoms): 161 to 482 s each on 16 vCPUs (AMD EPYC, Intel Xeon).", "levels of the glass in our DFT code, once with HSE06 and twice with dielectric-dependent PBE0, 6 runs (113 atoms): 420 to 601 s each on 16 vCPUs (AMD EPYC).", "melt and quench of the insulator on the channel with PET-MAD, 10 runs (288 atoms): 984 to 3,039 s each on 16 vCPUs (AMD EPYC).", "r²SCAN relaxation of the stack in our DFT code, 10 runs (384 atoms): 205 to 358 s each on 16 vCPUs (AMD EPYC, Intel Xeon)."]}